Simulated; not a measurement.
{"formula": "Sr2Zn3Al2", "space_group": "C2/m", "property": "electric field gradients and quadrupole couplings", "method": {"name": "r²SCAN", "program": "dft", "known_error": "In our tests on 74 crystals, 83 quadrupole couplings of various elements lay typically 10% from the measured ones, and within 25% four times in five, though small ones can be far off."}, "notes": ["The gradients are for atoms at rest. Vzz is the tensor's principal value of largest size. A coupling is the size of eQVzz/h, for the isotope's tabulated quadrupole moment Q (Stone, IAEA, INDC(NDS)-0833, 2021). A site's number counts its element's sites in the structure's order."], "caution": "Some of these results are doubtful; see the notes after them.", "values": {"sites": {"Sr": {"Vzz_1e21_V_per_m2": 6.0, "asymmetry": 0.32, "isotope": "87Sr", "quadrupole_coupling_size_MHz": 44.3, "highest_NQR_line_MHz": 7.32}, "Zn1": {"Vzz_1e21_V_per_m2": 3.88, "asymmetry": 0.19, "isotope": "67Zn", "quadrupole_coupling_size_MHz": 11.4, "highest_NQR_line_MHz": 3.41}, "Zn2": {"Vzz_1e21_V_per_m2": 3.56, "asymmetry": 0.18, "isotope": "67Zn", "quadrupole_coupling_size_MHz": 10.5, "highest_NQR_line_MHz": 3.13}, "Al": {"Vzz_1e21_V_per_m2": 1.11, "asymmetry": 0.83, "Vzz_axis": "towards a neighbouring Zn", "isotope": "27Al", "quadrupole_coupling_size_MHz": 3.94, "highest_NQR_line_MHz": 1.07}}}, "structure": {"cell": {"a": 11.848, "b": 4.341, "c": 7.325, "beta": 121.68}, "sites": [["Sr", "4i", 0.3585, 0, 0.2456], ["Zn", "2a", 0, 0, 0], ["Zn", "4i", 0.1252, 0, 0.4215], ["Al", "4i", 0.3684, 0, 0.7857]], "relaxed_in": "r²SCAN", "starting_structure": "a calculated one from the Alexandria database"}, "ground_state": {"method": "r²SCAN", "program": "dft", "energy_above_hull_meV_per_atom": 82, "magnetic_order": "none"}, "notes_on_the_results": {"notes": ["By Löwdin's projections, Al's p orbital along the axis of Vzz holds 0.88 electrons, and the two across it 1.03 each on average. These counts move charge from anions to cations, so they compare only between sites with like neighbours, and to about 0.03 electron. In our tests an imbalance of under 0.2 electron followed the gradient poorly.", "At Sr, Zn1 and Zn2, a coarser mesh of k-points may change the gradient by up to a quarter, or by 0.04 × 10²¹ V/m² where it is small.", "Where the asymmetry is near 1, Vzz's sign and axis say little."]}, "run_times": {"this_property": ["r²SCAN single point with electric field gradients, 2 runs (7 atoms): 15 s (1,215 k-points) and 21 s (2,673 k-points) on 16 vCPUs.", "r²SCAN single point (7 atoms, 576 k-points): 12 s on 16 vCPUs (Intel Xeon).", "Together these used 13 vCPU-minutes."]}}